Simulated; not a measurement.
{"formula": "LiAu2F8", "space_group": "C2/m", "property": "band gap", "method": {"name": "HSE06, without phonons or spin–orbit coupling, but for the values that name the coupling", "program": "dft", "known_error": "We have no test on such magnets, and in our tests on 44 magnetic insulators of 3d metals HSE06 missed the measured gap by 0.7 eV on average."}, "notes": ["Whether the gap is direct is judged in the zone of the magnetic cell, which is twice as large as the crystal's primitive cell and folds its bands.", "That is with the moments along c, and is only an estimate, since a magnet's band edges may be other states in the two methods.", "The remaining notes are on the crystal's structure and ground state.", "r²SCAN+rVV10 can choose the wrong magnetic order, or give one to a crystal that really has none."], "values": {"band_gap_eV": 1.01, "gap_type": "direct", "least_direct_gap_eV": 1.01, "band_gap_with_spin_orbit_eV": 0.97, "sizes_of_the_largest_moments_within_atomic_spheres_μB": {"Au": 0.19, "F": 0.15}}, "structure": {"cell": {"a": 9.044, "b": 6.358, "c": 4.967, "beta": 103.93}, "sites": [["Li", "2a", 0, 0, 0], ["Au", "4i", 0.3246, 0, 0.7458], ["F", "4i", 0.1112, 0, 0.7217], ["F", "4i", 0.46, 0, 0.2336], ["F", "8j", 0.1708, 0.1972, 0.239]], "relaxed_in": "r²SCAN+rVV10", "starting_structure": "a calculated one from the Alexandria database"}, "ground_state": {"method": "r²SCAN+rVV10", "program": "dft", "energy_above_hull_meV_per_atom": 50, "band_gap_eV": 0.25, "band_gap_with_spin_orbit_eV": 0.21, "magnetic_order": "antiferromagnetic"}, "notes_on_the_results": {"notes": ["The gap with spin–orbit coupling is HSE06's, less the 0.04 eV that the coupling takes from the gap in r²SCAN+rVV10 on this structure.", "The coupling changes the ground state's gap by at most a third, and on average narrows its direct gaps by under a third of the least one, so the bands are taken not to be inverted by it."]}, "run_times": {"this_property": ["HSE06 single point with band energies, 2 runs (22 atoms, 32 k-points, spin-polarised): 87 s (bands at 9 k-points) and 92 s (bands at 7 k-points) on 16 vCPUs (Intel Xeon)."]}}